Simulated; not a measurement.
{"formula": "La2Au3Ga2", "space_group": "Cmcm", "property": "Mössbauer parameters", "of": {"nucleus": "197Au"}, "method": {"name": "r²SCAN", "program": "dft", "known_error": "Those of linear gold(I) were 11 to 38% too small, and those of square-planar gold(III) up to 1.9 mm/s off, most of all where the measured one is near zero."}, "notes": ["Spin–orbit coupling is left out, which can move the gradients at and beside Au. In our tests it moved some heavy elements' by next to nothing, and Bi's in Bi₂Se₃ by over half.", "Where the asymmetry is near 1, the signs and Vzz's axis say little.", "The line was fitted to shifts from −1.47 to +2.45 mm/s, so one outside that range may be further off."], "values": {"sites": {"Au1": {"isomer_shift_mm_per_s": null, "quadrupole_splitting_mm_per_s": -1.61, "Vzz_1e21_V_per_m2": -15.2, "asymmetry": 0.02, "Vzz_axis": "along a"}, "Au2": {"isomer_shift_mm_per_s": null, "quadrupole_splitting_mm_per_s": -3.96, "Vzz_1e21_V_per_m2": -33.5, "asymmetry": 0.84, "Vzz_axis": "along b"}}}, "structure": {"cell": {"a": 4.324, "b": 20.191, "c": 7.29}, "sites": [["La", "4c", 0, 0.0587, 0.25], ["La", "4c", 0, 0.8417, 0.25], ["Au", "4c", 0, 0.2219, 0.25], ["Au", "8f", 0, 0.4355, 0.0557], ["Ga", "8f", 0, 0.3094, 0.5594]], "relaxed_in": "r²SCAN", "starting_structure": "a calculated one from the Alexandria database"}, "ground_state": {"method": "r²SCAN", "program": "dft", "energy_above_hull_meV_per_atom": 59, "magnetic_order": "none"}, "notes_on_the_results": {"notes": ["The parameters are for atoms at rest. Velocities are for the γ ray of 77.3 keV. The splitting has the sign of eQVzz, for the ground level's tabulated quadrupole moment Q of +547 mb (Stone, IAEA, INDC(NDS)-0833, 2021). A site's number counts its element's sites in the structure's order.", "At Au1 the isomer shift comes out as +3.80 mm/s.", "At Au2 the isomer shift comes out as +5.64 mm/s.", "By Löwdin's projections in the DFT code, Au1's d orbitals hold 9.50 electrons, and dxy + dx²−y² − (dxz + dyz)/2 − dz² is +0.04, with z along the axis of Vzz; Au2's d orbitals hold 9.59 electrons, and dxy + dx²−y² − (dxz + dyz)/2 − dz² is +0.01, with z along the axis of Vzz. These counts move charge from anions to cations, so they compare only between sites with like neighbours, and to about 0.03 electron. A positive imbalance makes Vzz more positive, but uneven p orbitals, which aren't counted, often outweigh it.", "The isomer shift is against a source in Pt, from the density at the nucleus by a straight line that is fitted to the measured shifts of 12 sites. It misses those by nearly a fifth of their range, so the shift isn't given as a value."]}, "run_times": {"this_property": ["r²SCAN single point with electric field gradients (14 atoms, 756 k-points): 3.3 min on 4 vCPUs (Intel Xeon).", "r²SCAN single point with electric field gradients on a coarser k-mesh as a check (14 atoms, 320 k-points): 1.8 min on 4 vCPUs (Intel Xeon).", "r²SCAN single point (14 atoms, 320 k-points): 23 s on 16 vCPUs (AMD EPYC).", "Together these used 26 vCPU-minutes."]}}